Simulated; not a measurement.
{"material": "amorphous Ta₀.₆Sc₀.₄O₂.₁ on 4H-SiC", "family": "amorphous insulators on GaN and silicon carbide", "design": {"channel": "4H-SiC", "host": "Ta", "guest": "Sc", "share": 0.4, "nitrogen": 0}, "what": "one periodic stack of amorphous Ta₀.₆Sc₀.₄O₂.₁ and 4H-SiC(0001), with two interfaces", "formula": "Sc12Ta18C120H24O75Si120", "method": "Quenched from the melt with the learned potential PET-MAD, and partly relaxed in r²SCAN with the channel's inner planes held. The barriers use this stack's line-up, HSE06 edges for the channel, and dielectric-dependent PBE0 edges for the vibrating glass. The channel is two mirrored halves, whose backs are capped with hydrogen and face each other across a gap.", "check_against_measurements": {"summary": "Barriers for holes were compared with 18 photoemission values from three groups, mostly of simple oxides on GaN. A change of insulator within one group's values was 0.63 eV off, against 1.03 eV for predicting no change, but among the metal oxides alone it was hardly better than predicting no change. Barriers for electrons failed the same check (1.6 eV off, no better than no change), and oxynitrides, the interface's own dipole and the other properties are unchecked.", "properties": {"barrier for holes": {"bar": "missed, with an error in a change of 0.63 eV, where 0.5 was allowed and predicting no change gives 1.03", "least_change_taken_as_resolved": "0.65 eV"}}, "failed": {"barrier for electrons": "an error in a change of 1.63 eV, against a bar of 0.50 and 1.60 for predicting no change"}}, "known_limit": "Against 12 measured cases on GaN and SiC, ten of this method's conduction edges were within about 0.8 eV, as often high as low. MgO's was about 3 eV too low, and that of an oxide of Al and Ti 1.5 eV too high. So a change in the barrier for electrons between insulators was no better than predicting none.", "caveats": ["By our own rule, a cell is partly crystallised if its cations' strongest Bragg peak is over half a perfect crystal's. Glassy ones have 0.15 to 0.4 of it, and some lie between.", "The hybrid's gaps of these glasses can miss those of real films by about 2 eV either way. Silica's is 9.9 eV against a measured 8.9 (Afanas'ev and Stesmans, 2000), and MgO's barriers on GaN are 2.3 eV for holes and 0.1 for electrons, against a measured 1.2 and 2.8 (Supardan and colleagues, 2019)."], "quench_ps": 13.8, "partly_crystallised": false, "strongest_bragg_peak_of_the_cations": 0.282, "barriers_ev": {"electrons": 0.475, "holes": 2.274}, "r2scan_gap_at_one_k_point_ev": 2.542, "largest_force_left_ev_angstrom": 0.112, "structure_from_learned_potential": {"lattice_angstrom": [[9.228, 5.328, 0.0], [-9.228, 5.328, 0.0], [0.0, 0.0, 45.604]], "sites_fractional": [["Si", 0.9977, 0.5053, 0.601], ["Si", 0.1688, 0.8374, 0.601], ["Si", 0.9983, 0.0037, 0.6009], ["Si", 0.1684, 0.3354, 0.6016], ["Si", 0.3298, 0.6675, 0.6004], ["Si", 0.3313, 0.168, 0.6001], ["Si", 0.4996, 0.5047, 0.6015], ["Si", 0.6685, 0.8366, 0.601], ["Si", 0.4989, 0.0052, 0.601], ["Si", 0.668, 0.3375, 0.6017], ["Si", 0.8325, 0.6708, 0.6004], ["Si", 0.831, 0.165, 0.6027], ["C", 0.1653, 0.6695, 0.5869], ["C", 0.3328, 0.0026, 0.5865], ["C", 0.1655, 0.169, 0.587], ["C", 0.3317, 0.5021, 0.587], ["C", 0.499, 0.8358, 0.5885], ["C", 0.4993, 0.3358, 0.588], ["C", 0.6657, 0.6696, 0.587], ["C", 0.8331, 0.0022, 0.5867], ["C", 0.6673, 0.1694, 0.588], ["C", 0.8328, 0.5031, 0.5867], ["C", 0.0017, 0.8378, 0.5878], ["C", 0.9993, 0.3357, 0.5893], ["Si", 0.1662, 0.667, 0.5456], ["Si", 0.3332, 0.0004, 0.5455], ["Si", 0.1663, 0.1671, 0.5457], ["Si", 0.3329, 0.5001, 0.5458], ["Si", 0.4999, 0.8338, 0.5462], ["Si", 0.5, 0.3338, 0.5462], ["Si", 0.6664, 0.6671, 0.5458], ["Si", 0.8333, 0.0003, 0.5457], ["Si", 0.667, 0.1672, 0.5463], ["Si", 0.8332, 0.5003, 0.5457], ["Si", 0.0004, 0.8343, 0.546], ["Si", 0.9996, 0.3336, 0.5466], ["C", 0.1667, 0.5, 0.532], ["C", 0.3333, 0.8333, 0.532], ["C", 0.1667, 1.0, 0.532], ["C", 0.3333, 0.3333, 0.532], ["C", 0.5, 0.6667, 0.532], ["C", 0.5, 0.1667, 0.532], ["C", 0.6667, 0.5, 0.532], ["C", 0.8333, 0.8333, 0.532], ["C", 0.6667, 1.0, 0.532], ["C", 0.8333, 0.3333, 0.532], ["C", 0.0, 0.6667, 0.532], ["C", 0.0, 0.1667, 0.532], ["Si", 0.1667, 0.5, 0.4905], ["Si", 0.3333, 0.8333, 0.4905], ["Si", 0.1667, 1.0, 0.4905], ["Si", 0.3333, 0.3333, 0.4905], ["Si", 0.5, 0.6667, 0.4905], ["Si", 0.5, 0.1667, 0.4905], ["Si", 0.6667, 0.5, 0.4905], ["Si", 0.8333, 0.8333, 0.4905], ["Si", 0.6667, 1.0, 0.4905], ["Si", 0.8333, 0.3333, 0.4905], ["Si", 0.0, 0.6667, 0.4905], ["Si", 0.0, 0.1667, 0.4905], ["C", 0.1667, 0.6667, 0.4767], ["C", 0.3333, 0.0, 0.4767], ["C", 0.1667, 0.1667, 0.4767], ["C", 0.3333, 0.5, 0.4767], ["C", 0.5, 0.8333, 0.4767], ["C", 0.5, 0.3333, 0.4767], ["C", 0.6667, 0.6667, 0.4767], ["C", 0.8333, 0.0, 0.4767], ["C", 0.6667, 0.1667, 0.4767], ["C", 0.8333, 0.5, 0.4767], ["C", 0.0, 0.8333, 0.4767], ["C", 0.0, 0.3333, 0.4767], ["Si", 0.1667, 0.6667, 0.4353], ["Si", 0.3333, 0.0, 0.4353], ["Si", 0.1667, 0.1667, 0.4353], ["Si", 0.3333, 0.5, 0.4353], ["Si", 0.5, 0.8333, 0.4353], ["Si", 0.5, 0.3333, 0.4353], ["Si", 0.6667, 0.6667, 0.4353], ["Si", 0.8333, 0.0, 0.4353], ["Si", 0.6667, 0.1667, 0.4353], ["Si", 0.8333, 0.5, 0.4353], ["Si", 0.0, 0.8333, 0.4353], ["Si", 0.0, 0.3333, 0.4353], ["C", 1.0, 0.5, 0.4216], ["C", 0.1667, 0.8333, 0.4216], ["C", 0.0, 0.0, 0.4216], ["C", 0.1667, 0.3333, 0.4216], ["C", 0.3333, 0.6667, 0.4216], ["C", 0.3333, 0.1667, 0.4216], ["C", 0.5, 0.5, 0.4216], ["C", 0.6667, 0.8333, 0.4216], ["C", 0.5, 1.0, 0.4216], ["C", 0.6667, 0.3333, 0.4216], ["C", 0.8333, 0.6667, 0.4216], ["C", 0.8333, 0.1667, 0.4216], ["Si", 1.0, 0.5, 0.3801], ["Si", 0.1667, 0.8333, 0.3801], ["Si", 0.0, 0.0, 0.3801], ["Si", 0.1667, 0.3333, 0.3801], ["Si", 0.3333, 0.6667, 0.3801], ["Si", 0.3333, 0.1667, 0.3801], ["Si", 0.5, 0.5, 0.3801], ["Si", 0.6667, 0.8333, 0.3801], ["Si", 0.5, 1.0, 0.3801], ["Si", 0.6667, 0.3333, 0.3801], ["Si", 0.8333, 0.6667, 0.3801], ["Si", 0.8333, 0.1667, 0.3801], ["C", 0.1667, 0.6667, 0.3662], ["C", 0.3333, 0.0, 0.3662], ["C", 0.1667, 0.1667, 0.3662], ["C", 0.3333, 0.5, 0.3662], ["C", 0.5, 0.8333, 0.3662], ["C", 0.5, 0.3333, 0.3662], ["C", 0.6667, 0.6667, 0.3662], ["C", 0.8333, 0.0, 0.3662], ["C", 0.6667, 0.1667, 0.3662], ["C", 0.8333, 0.5, 0.3662], ["C", 0.0, 0.8333, 0.3662], ["C", 0.0, 0.3333, 0.3662], ["H", 0.1667, 0.6667, 0.3428], ["H", 0.3333, 0.0, 0.3428], ["H", 0.1667, 0.1667, 0.3428], ["H", 0.3333, 0.5, 0.3428], ["H", 0.5, 0.8333, 0.3428], ["H", 0.5, 0.3333, 0.3428], ["H", 0.6667, 0.6667, 0.3428], ["H", 0.8333, 0.0, 0.3428], ["H", 0.6667, 0.1667, 0.3428], ["H", 0.8333, 0.5, 0.3428], ["H", 0.0, 0.8333, 0.3428], ["H", 0.0, 0.3333, 0.3428], ["Si", 0.9997, 0.4994, 0.9992], ["Si", 0.1659, 0.8354, 0.9985], ["Si", 0.9983, 0.9992, 1.0], ["Si", 0.1701, 0.3372, 0.9988], ["Si", 0.333, 0.6683, 0.0003], ["Si", 0.3388, 0.1739, 0.9971], ["Si", 0.5022, 0.5035, 0.0019], ["Si", 0.6678, 0.8369, 0.0004], ["Si", 0.5001, 0.0034, 0.9992], ["Si", 0.6688, 0.3346, 0.0007], ["Si", 0.8337, 0.6679, 0.0], ["Si", 0.833, 0.1672, 0.0014], ["C", 0.1664, 0.6691, 0.0129], ["C", 0.3333, 0.0037, 0.0121], ["C", 0.1693, 0.1684, 0.0118], ["C", 0.3336, 0.5026, 0.0141], ["C", 0.4994, 0.8359, 0.0132], ["C", 0.5015, 0.3345, 0.0138], ["C", 0.6682, 0.6705, 0.0141], ["C", 0.8346, 0.0021, 0.0145], ["C", 0.6666, 0.1666, 0.0142], ["C", 0.8341, 0.5009, 0.0138], ["C", 0.0015, 0.8351, 0.0138], ["C", 0.0013, 0.3332, 0.0137], ["Si", 0.1664, 0.6673, 0.0548], ["Si", 0.333, 0.0009, 0.0544], ["Si", 0.1675, 0.1669, 0.0543], ["Si", 0.3329, 0.5004, 0.0553], ["Si", 0.4997, 0.8338, 0.055], ["Si", 0.4998, 0.3328, 0.0552], ["Si", 0.6672, 0.6676, 0.0553], ["Si", 0.8338, 0.0005, 0.0555], ["Si", 0.6666, 0.1665, 0.0554], ["Si", 0.8335, 0.5001, 0.0551], ["Si", 0.0006, 0.8337, 0.055], ["Si", 0.0004, 0.3332, 0.055], ["C", 0.1667, 0.5, 0.0689], ["C", 0.3333, 0.8333, 0.0689], ["C", 0.1667, 1.0, 0.0689], ["C", 0.3333, 0.3333, 0.0689], ["C", 0.5, 0.6667, 0.0689], ["C", 0.5, 0.1667, 0.0689], ["C", 0.6667, 0.5, 0.0689], ["C", 0.8333, 0.8333, 0.0689], ["C", 0.6667, 1.0, 0.0689], ["C", 0.8333, 0.3333, 0.0689], ["C", 0.0, 0.6667, 0.0689], ["C", 0.0, 0.1667, 0.0689], ["Si", 0.1667, 0.5, 0.1104], ["Si", 0.3333, 0.8333, 0.1104], ["Si", 0.1667, 1.0, 0.1104], ["Si", 0.3333, 0.3333, 0.1104], ["Si", 0.5, 0.6667, 0.1104], ["Si", 0.5, 0.1667, 0.1104], ["Si", 0.6667, 0.5, 0.1104], ["Si", 0.8333, 0.8333, 0.1104], ["Si", 0.6667, 1.0, 0.1104], ["Si", 0.8333, 0.3333, 0.1104], ["Si", 0.0, 0.6667, 0.1104], ["Si", 0.0, 0.1667, 0.1104], ["C", 0.1667, 0.6667, 0.1243], ["C", 0.3333, 0.0, 0.1243], ["C", 0.1667, 0.1667, 0.1243], ["C", 0.3333, 0.5, 0.1243], ["C", 0.5, 0.8333, 0.1243], ["C", 0.5, 0.3333, 0.1243], ["C", 0.6667, 0.6667, 0.1243], ["C", 0.8333, 0.0, 0.1243], ["C", 0.6667, 0.1667, 0.1243], ["C", 0.8333, 0.5, 0.1243], ["C", 0.0, 0.8333, 0.1243], ["C", 0.0, 0.3333, 0.1243], ["Si", 0.1667, 0.6667, 0.1656], ["Si", 0.3333, 0.0, 0.1656], ["Si", 0.1667, 0.1667, 0.1656], ["Si", 0.3333, 0.5, 0.1656], ["Si", 0.5, 0.8333, 0.1656], ["Si", 0.5, 0.3333, 0.1656], ["Si", 0.6667, 0.6667, 0.1656], ["Si", 0.8333, 0.0, 0.1656], ["Si", 0.6667, 0.1667, 0.1656], ["Si", 0.8333, 0.5, 0.1656], ["Si", 0.0, 0.8333, 0.1656], ["Si", 0.0, 0.3333, 0.1656], ["C", 1.0, 0.5, 0.1793], ["C", 0.1667, 0.8333, 0.1793], ["C", 0.0, 0.0, 0.1793], ["C", 0.1667, 0.3333, 0.1793], ["C", 0.3333, 0.6667, 0.1793], ["C", 0.3333, 0.1667, 0.1793], ["C", 0.5, 0.5, 0.1793], ["C", 0.6667, 0.8333, 0.1793], ["C", 0.5, 1.0, 0.1793], ["C", 0.6667, 0.3333, 0.1793], ["C", 0.8333, 0.6667, 0.1793], ["C", 0.8333, 0.1667, 0.1793], ["Si", 1.0, 0.5, 0.2208], ["Si", 0.1667, 0.8333, 0.2208], ["Si", 0.0, 0.0, 0.2208], ["Si", 0.1667, 0.3333, 0.2208], ["Si", 0.3333, 0.6667, 0.2208], ["Si", 0.3333, 0.1667, 0.2208], ["Si", 0.5, 0.5, 0.2208], ["Si", 0.6667, 0.8333, 0.2208], ["Si", 0.5, 1.0, 0.2208], ["Si", 0.6667, 0.3333, 0.2208], ["Si", 0.8333, 0.6667, 0.2208], ["Si", 0.8333, 0.1667, 0.2208], ["C", 0.1667, 0.6667, 0.2347], ["C", 0.3333, 0.0, 0.2347], ["C", 0.1667, 0.1667, 0.2347], ["C", 0.3333, 0.5, 0.2347], ["C", 0.5, 0.8333, 0.2347], ["C", 0.5, 0.3333, 0.2347], ["C", 0.6667, 0.6667, 0.2347], ["C", 0.8333, 0.0, 0.2347], ["C", 0.6667, 0.1667, 0.2347], ["C", 0.8333, 0.5, 0.2347], ["C", 0.0, 0.8333, 0.2347], ["C", 0.0, 0.3333, 0.2347], ["H", 0.1667, 0.6667, 0.2581], ["H", 0.3333, 0.0, 0.2581], ["H", 0.1667, 0.1667, 0.2581], ["H", 0.3333, 0.5, 0.2581], ["H", 0.5, 0.8333, 0.2581], ["H", 0.5, 0.3333, 0.2581], ["H", 0.6667, 0.6667, 0.2581], ["H", 0.8333, 0.0, 0.2581], ["H", 0.6667, 0.1667, 0.2581], ["H", 0.8333, 0.5, 0.2581], ["H", 0.0, 0.8333, 0.2581], ["H", 0.0, 0.3333, 0.2581], ["O", 0.869, 0.4824, 0.7935], ["O", 0.5011, 0.0186, 0.9631], ["O", 0.0029, 0.3674, 0.8221], ["Ta", 0.1593, 0.6604, 0.6639], ["O", 0.6108, 0.3193, 0.854], ["O", 0.8321, 0.6746, 0.6358], ["O", 0.9875, 0.1362, 0.6854], ["O", 0.1658, 0.8426, 0.9619], ["O", 0.3286, 0.0476, 0.7963], ["O", 0.514, 0.1165, 0.9078], ["O", 0.9785, 0.1453, 0.9159], ["Ta", 0.9935, 0.6985, 0.7291], ["O", 0.0396, 0.1196, 0.7994], ["O", 0.315, 0.3239, 0.6876], ["Ta", 0.1264, 0.105, 0.8827], ["O", 0.7182, 0.1321, 0.8562], ["Sc", 0.0779, 0.5273, 0.7887], ["Sc", 0.4254, 0.2125, 0.828], ["O", 0.312, 0.1491, 0.6365], ["O", 0.4783, 0.6934, 0.693], ["O", 0.4221, 0.9476, 0.7409], ["O", 0.8081, 0.6367, 0.742], ["Sc", 0.7708, 0.3109, 0.8297], ["O", 0.5846, 0.405, 0.9123], ["Ta", 0.1407, 0.287, 0.8158], ["Ta", 0.1515, 0.1649, 0.6662], ["O", 0.6561, 0.003, 0.6901], ["O", 0.4337, 0.5636, 0.9157], ["O", 0.579, 0.8315, 0.868], ["Ta", 0.323, 0.6491, 0.9234], ["O", 0.002, 0.4865, 0.9643], ["O", 0.2634, 0.1192, 0.8567], ["Ta", 0.4827, 0.3451, 0.7143], ["O", 0.2684, 0.267, 0.9085], ["O", 0.3675, 0.831, 0.9094], ["Ta", 0.3571, 0.7519, 0.8312], ["O", 0.0536, 0.5884, 0.7469], ["O", 0.1143, 0.8841, 0.7448], ["Ta", 0.6963, 0.4379, 0.7746], ["O", 0.7962, 0.8421, 0.6913], ["Sc", 0.4284, 0.5218, 0.7843], ["O", 0.606, 0.2694, 0.7978], ["Ta", 0.83, 0.9832, 0.9368], ["O", 0.6785, 0.8575, 0.9651], ["O", 0.4642, 0.6979, 0.8081], ["O", 0.8883, 0.4573, 0.8609], ["Sc", 0.65, 0.6842, 0.7172], ["O", 0.3416, 0.1898, 0.7416], ["O", 0.1874, 0.8393, 0.6373], ["O", 0.3083, 0.6546, 0.6368], ["O", 0.1444, 0.969, 0.9108], ["O", 0.8258, 0.1433, 0.6381], ["Sc", 0.0616, 0.4296, 0.8674], ["O", 0.4989, 0.4961, 0.9667], ["O", 0.2125, 0.7207, 0.8052], ["Ta", 0.7437, 0.484, 0.8824], ["O", 0.635, 0.3432, 0.7374], ["O", 0.4919, 0.5149, 0.6366], ["O", 0.1407, 0.5036, 0.9104], ["O", 0.9979, 0.0188, 0.6373], ["Ta", 0.4232, 0.3827, 0.932], ["Sc", 0.7814, 0.52, 0.6619], ["Ta", 0.5688, 0.9973, 0.878], ["O", 0.9758, 0.9861, 0.964], ["O", 0.0025, 0.5297, 0.6375], ["O", 0.4789, 0.4905, 0.7391], ["O", 0.6238, 0.5426, 0.7914], ["O", 0.6805, 0.014, 0.9167], ["O", 0.4212, 0.9431, 0.8482], ["Sc", 0.7588, 0.8121, 0.8707], ["O", 0.3201, 0.8437, 0.686], ["Sc", 0.3571, 0.5182, 0.6654], ["Sc", 0.9706, 0.777, 0.9336], ["O", 0.9909, 0.6529, 0.6884], ["O", 0.3565, 0.1911, 0.9599], ["Ta", 0.3544, 0.0255, 0.6649], ["O", 0.1784, 0.347, 0.963], ["O", 0.8952, 0.616, 0.9062], ["O", 0.6835, 0.852, 0.6367], ["O", 0.5967, 0.8189, 0.7405], ["Sc", 0.3185, 0.9898, 0.9331], ["Ta", 0.5037, 0.8641, 0.7124], ["O", 0.4836, 0.0172, 0.6367], ["O", 0.9527, 0.9706, 0.8641], ["Ta", 0.3066, 0.018, 0.7575], ["O", 0.816, 0.8323, 0.914], ["O", 0.839, 0.6715, 0.9651], ["O", 0.8244, 0.3124, 0.9147], ["O", 0.1832, 0.3287, 0.6379], ["O", 0.6796, 0.352, 0.6371], ["O", 0.7161, 0.6157, 0.8619], ["O", 0.1826, 0.0195, 0.6827], ["O", 0.2515, 0.6037, 0.8572], ["O", 0.1853, 0.5352, 0.6855], ["Ta", 0.8022, 0.9874, 0.6665], ["Ta", 0.6678, 0.185, 0.9365], ["O", 0.2061, 0.4406, 0.784], ["O", 0.6282, 0.506, 0.6915], ["O", 0.3481, 0.3419, 0.8125], ["O", 0.4728, 0.177, 0.6894], ["O", 0.3327, 0.6711, 0.9638], ["Sc", 0.0132, 0.34, 0.9391], ["O", 0.6683, 0.3163, 0.9649], ["O", 0.1173, 0.2725, 0.8595], ["O", 0.8252, 0.1628, 0.9637]]}, "structure_after_r2scan": {"lattice_angstrom": [[9.228, 5.328, 0.0], [-9.228, 5.328, 0.0], [0.0, 0.0, 45.604]], "sites_fractional": [["Si", 0.9977, 0.5022, 0.6008], ["Si", 0.1688, 0.8339, 0.6008], ["Si", 0.9981, 0.0002, 0.6007], ["Si", 0.1686, 0.3319, 0.6016], ["Si", 0.33, 0.6642, 0.6002], ["Si", 0.3313, 0.1645, 0.6], ["Si", 0.5, 0.502, 0.6014], ["Si", 0.6684, 0.8336, 0.6008], ["Si", 0.4993, 0.0026, 0.6006], ["Si", 0.6678, 0.3345, 0.6015], ["Si", 0.8321, 0.6675, 0.6005], ["Si", 0.8307, 0.1619, 0.6029], ["C", 0.1654, 0.6665, 0.5868], ["C", 0.3328, 0.9999, 0.5864], ["C", 0.1655, 0.1659, 0.5871], ["C", 0.3319, 0.4992, 0.5871], ["C", 0.499, 0.8332, 0.5884], ["C", 0.499, 0.3329, 0.5881], ["C", 0.6659, 0.6671, 0.5869], ["C", 0.8332, 0.9997, 0.5867], ["C", 0.6677, 0.1671, 0.5879], ["C", 0.8329, 0.5007, 0.5867], ["C", 0.0015, 0.8347, 0.588], ["C", 0.9994, 0.3329, 0.5896], ["Si", 0.1661, 0.6665, 0.5455], ["Si", 0.3331, 1.0, 0.5454], ["Si", 0.1663, 0.1666, 0.5457], ["Si", 0.3328, 0.4996, 0.5458], ["Si", 0.4999, 0.8332, 0.5461], ["Si", 0.4999, 0.3333, 0.5462], ["Si", 0.6664, 0.6666, 0.5458], ["Si", 0.8333, 0.9999, 0.5457], ["Si", 0.6671, 0.1668, 0.5462], ["Si", 0.8332, 0.4999, 0.5457], ["Si", 0.0004, 0.8337, 0.546], ["Si", 0.9997, 0.333, 0.5466], ["C", 0.1667, 0.5, 0.532], ["C", 0.3333, 0.8333, 0.532], ["C", 0.1667, 1.0, 0.532], ["C", 0.3333, 0.3333, 0.532], ["C", 0.5, 0.6667, 0.532], ["C", 0.5, 0.1667, 0.532], ["C", 0.6667, 0.5, 0.532], ["C", 0.8333, 0.8333, 0.532], ["C", 0.6667, 1.0, 0.532], ["C", 0.8333, 0.3333, 0.532], ["C", 0.0, 0.6667, 0.532], ["C", 0.0, 0.1667, 0.532], ["Si", 0.1667, 0.5, 0.4905], ["Si", 0.3333, 0.8333, 0.4905], ["Si", 0.1667, 1.0, 0.4905], ["Si", 0.3333, 0.3333, 0.4905], ["Si", 0.5, 0.6667, 0.4905], ["Si", 0.5, 0.1667, 0.4905], ["Si", 0.6667, 0.5, 0.4905], ["Si", 0.8333, 0.8333, 0.4905], ["Si", 0.6667, 1.0, 0.4905], ["Si", 0.8333, 0.3333, 0.4905], ["Si", 0.0, 0.6667, 0.4905], ["Si", 0.0, 0.1667, 0.4905], ["C", 0.1667, 0.6667, 0.4767], ["C", 0.3333, 0.0, 0.4767], ["C", 0.1667, 0.1667, 0.4767], ["C", 0.3333, 0.5, 0.4767], ["C", 0.5, 0.8333, 0.4767], ["C", 0.5, 0.3333, 0.4767], ["C", 0.6667, 0.6667, 0.4767], ["C", 0.8333, 0.0, 0.4767], ["C", 0.6667, 0.1667, 0.4767], ["C", 0.8333, 0.5, 0.4767], ["C", 0.0, 0.8333, 0.4767], ["C", 0.0, 0.3333, 0.4767], ["Si", 0.1667, 0.6667, 0.4353], ["Si", 0.3333, 0.0, 0.4353], ["Si", 0.1667, 0.1667, 0.4353], ["Si", 0.3333, 0.5, 0.4353], ["Si", 0.5, 0.8333, 0.4353], ["Si", 0.5, 0.3333, 0.4353], ["Si", 0.6667, 0.6667, 0.4353], ["Si", 0.8333, 0.0, 0.4353], ["Si", 0.6667, 0.1667, 0.4353], ["Si", 0.8333, 0.5, 0.4353], ["Si", 0.0, 0.8333, 0.4353], ["Si", 0.0, 0.3333, 0.4353], ["C", 1.0, 0.5, 0.4216], ["C", 0.1667, 0.8333, 0.4216], ["C", 0.0, 0.0, 0.4216], ["C", 0.1667, 0.3333, 0.4216], ["C", 0.3333, 0.6667, 0.4216], ["C", 0.3333, 0.1667, 0.4216], ["C", 0.5, 0.5, 0.4216], ["C", 0.6667, 0.8333, 0.4216], ["C", 0.5, 1.0, 0.4216], ["C", 0.6667, 0.3333, 0.4216], ["C", 0.8333, 0.6667, 0.4216], ["C", 0.8333, 0.1667, 0.4216], ["Si", 1.0, 0.5, 0.3801], ["Si", 0.1667, 0.8333, 0.3801], ["Si", 0.0, 0.0, 0.3801], ["Si", 0.1667, 0.3333, 0.3801], ["Si", 0.3333, 0.6667, 0.3801], ["Si", 0.3333, 0.1667, 0.3801], ["Si", 0.5, 0.5, 0.3801], ["Si", 0.6667, 0.8333, 0.3801], ["Si", 0.5, 1.0, 0.3801], ["Si", 0.6667, 0.3333, 0.3801], ["Si", 0.8333, 0.6667, 0.3801], ["Si", 0.8333, 0.1667, 0.3801], ["C", 0.1667, 0.6667, 0.3662], ["C", 0.3333, 0.0, 0.3662], ["C", 0.1667, 0.1667, 0.3662], ["C", 0.3333, 0.5, 0.3662], ["C", 0.5, 0.8333, 0.3662], ["C", 0.5, 0.3333, 0.3662], ["C", 0.6667, 0.6667, 0.3662], ["C", 0.8333, 0.0, 0.3662], ["C", 0.6667, 0.1667, 0.3662], ["C", 0.8333, 0.5, 0.3662], ["C", 0.0, 0.8333, 0.3662], ["C", 0.0, 0.3333, 0.3662], ["H", 0.1667, 0.6667, 0.3428], ["H", 0.3333, 0.0, 0.3428], ["H", 0.1667, 0.1667, 0.3428], ["H", 0.3333, 0.5, 0.3428], ["H", 0.5, 0.8333, 0.3428], ["H", 0.5, 0.3333, 0.3428], ["H", 0.6667, 0.6667, 0.3428], ["H", 0.8333, 0.0, 0.3428], ["H", 0.6667, 0.1667, 0.3428], ["H", 0.8333, 0.5, 0.3428], ["H", 0.0, 0.8333, 0.3428], ["H", 0.0, 0.3333, 0.3428], ["Si", 0.9989, 0.4974, 0.9992], ["Si", 0.1654, 0.8326, 0.999], ["Si", 0.9982, 0.9973, 0.0002], ["Si", 0.1682, 0.3343, 0.999], ["Si", 0.3325, 0.6653, 0.0003], ["Si", 0.338, 0.1709, 0.9974], ["Si", 0.5011, 0.5003, 0.0018], ["Si", 0.6676, 0.8347, 0.0002], ["Si", 0.4991, 0.0004, 0.9996], ["Si", 0.668, 0.3322, 0.0009], ["Si", 0.8327, 0.6653, 0.0001], ["Si", 0.8323, 0.1654, 0.0013], ["C", 0.1662, 0.6666, 0.0129], ["C", 0.3328, 0.0014, 0.0122], ["C", 0.1686, 0.1663, 0.0119], ["C", 0.3331, 0.5001, 0.014], ["C", 0.499, 0.8334, 0.013], ["C", 0.5011, 0.3325, 0.0139], ["C", 0.6671, 0.668, 0.0139], ["C", 0.8341, 0.0005, 0.0143], ["C", 0.666, 0.1645, 0.0142], ["C", 0.8335, 0.4988, 0.0138], ["C", 0.0008, 0.8329, 0.0137], ["C", 0.0002, 0.3315, 0.0137], ["Si", 0.1663, 0.6667, 0.0547], ["Si", 0.3329, 0.0005, 0.0545], ["Si", 0.1673, 0.1665, 0.0544], ["Si", 0.3328, 0.5, 0.0552], ["Si", 0.4996, 0.8333, 0.0549], ["Si", 0.4998, 0.3325, 0.0552], ["Si", 0.6669, 0.6671, 0.0552], ["Si", 0.8336, 0.0002, 0.0554], ["Si", 0.6665, 0.1661, 0.0554], ["Si", 0.8334, 0.4997, 0.055], ["Si", 0.0004, 0.8333, 0.055], ["Si", 1.0, 0.3328, 0.055], ["C", 0.1667, 0.5, 0.0689], ["C", 0.3333, 0.8333, 0.0689], ["C", 0.1667, 1.0, 0.0689], ["C", 0.3333, 0.3333, 0.0689], ["C", 0.5, 0.6667, 0.0689], ["C", 0.5, 0.1667, 0.0689], ["C", 0.6667, 0.5, 0.0689], ["C", 0.8333, 0.8333, 0.0689], ["C", 0.6667, 1.0, 0.0689], ["C", 0.8333, 0.3333, 0.0689], ["C", 0.0, 0.6667, 0.0689], ["C", 0.0, 0.1667, 0.0689], ["Si", 0.1667, 0.5, 0.1104], ["Si", 0.3333, 0.8333, 0.1104], ["Si", 0.1667, 1.0, 0.1104], ["Si", 0.3333, 0.3333, 0.1104], ["Si", 0.5, 0.6667, 0.1104], ["Si", 0.5, 0.1667, 0.1104], ["Si", 0.6667, 0.5, 0.1104], ["Si", 0.8333, 0.8333, 0.1104], ["Si", 0.6667, 1.0, 0.1104], ["Si", 0.8333, 0.3333, 0.1104], ["Si", 0.0, 0.6667, 0.1104], ["Si", 0.0, 0.1667, 0.1104], ["C", 0.1667, 0.6667, 0.1243], ["C", 0.3333, 0.0, 0.1243], ["C", 0.1667, 0.1667, 0.1243], ["C", 0.3333, 0.5, 0.1243], ["C", 0.5, 0.8333, 0.1243], ["C", 0.5, 0.3333, 0.1243], ["C", 0.6667, 0.6667, 0.1243], ["C", 0.8333, 0.0, 0.1243], ["C", 0.6667, 0.1667, 0.1243], ["C", 0.8333, 0.5, 0.1243], ["C", 0.0, 0.8333, 0.1243], ["C", 0.0, 0.3333, 0.1243], ["Si", 0.1667, 0.6667, 0.1656], ["Si", 0.3333, 0.0, 0.1656], ["Si", 0.1667, 0.1667, 0.1656], ["Si", 0.3333, 0.5, 0.1656], ["Si", 0.5, 0.8333, 0.1656], ["Si", 0.5, 0.3333, 0.1656], ["Si", 0.6667, 0.6667, 0.1656], ["Si", 0.8333, 0.0, 0.1656], ["Si", 0.6667, 0.1667, 0.1656], ["Si", 0.8333, 0.5, 0.1656], ["Si", 0.0, 0.8333, 0.1656], ["Si", 0.0, 0.3333, 0.1656], ["C", 1.0, 0.5, 0.1793], ["C", 0.1667, 0.8333, 0.1793], ["C", 0.0, 0.0, 0.1793], ["C", 0.1667, 0.3333, 0.1793], ["C", 0.3333, 0.6667, 0.1793], ["C", 0.3333, 0.1667, 0.1793], ["C", 0.5, 0.5, 0.1793], ["C", 0.6667, 0.8333, 0.1793], ["C", 0.5, 1.0, 0.1793], ["C", 0.6667, 0.3333, 0.1793], ["C", 0.8333, 0.6667, 0.1793], ["C", 0.8333, 0.1667, 0.1793], ["Si", 1.0, 0.5, 0.2208], ["Si", 0.1667, 0.8333, 0.2208], ["Si", 0.0, 0.0, 0.2208], ["Si", 0.1667, 0.3333, 0.2208], ["Si", 0.3333, 0.6667, 0.2208], ["Si", 0.3333, 0.1667, 0.2208], ["Si", 0.5, 0.5, 0.2208], ["Si", 0.6667, 0.8333, 0.2208], ["Si", 0.5, 1.0, 0.2208], ["Si", 0.6667, 0.3333, 0.2208], ["Si", 0.8333, 0.6667, 0.2208], ["Si", 0.8333, 0.1667, 0.2208], ["C", 0.1667, 0.6667, 0.2347], ["C", 0.3333, 0.0, 0.2347], ["C", 0.1667, 0.1667, 0.2347], ["C", 0.3333, 0.5, 0.2347], ["C", 0.5, 0.8333, 0.2347], ["C", 0.5, 0.3333, 0.2347], ["C", 0.6667, 0.6667, 0.2347], ["C", 0.8333, 0.0, 0.2347], ["C", 0.6667, 0.1667, 0.2347], ["C", 0.8333, 0.5, 0.2347], ["C", 0.0, 0.8333, 0.2347], ["C", 0.0, 0.3333, 0.2347], ["H", 0.1667, 0.6667, 0.2581], ["H", 0.3333, 0.0, 0.2581], ["H", 0.1667, 0.1667, 0.2581], ["H", 0.3333, 0.5, 0.2581], ["H", 0.5, 0.8333, 0.2581], ["H", 0.5, 0.3333, 0.2581], ["H", 0.6667, 0.6667, 0.2581], ["H", 0.8333, 0.0, 0.2581], ["H", 0.6667, 0.1667, 0.2581], ["H", 0.8333, 0.5, 0.2581], ["H", 0.0, 0.8333, 0.2581], ["H", 0.0, 0.3333, 0.2581], ["O", 0.8764, 0.4667, 0.7932], ["O", 0.4995, 0.0135, 0.9633], ["O", 0.0118, 0.3524, 0.8214], ["Ta", 0.1611, 0.6536, 0.6637], ["O", 0.6217, 0.3067, 0.8545], ["O", 0.831, 0.668, 0.6359], ["O", 0.9886, 0.1283, 0.6855], ["O", 0.166, 0.8383, 0.9624], ["O", 0.3376, 0.0355, 0.7967], ["O", 0.5122, 0.1037, 0.9078], ["O", 0.9784, 0.1417, 0.9155], ["Ta", 0.9984, 0.6846, 0.7296], ["O", 0.052, 0.1043, 0.7986], ["O", 0.3167, 0.3155, 0.6878], ["Ta", 0.1349, 0.0956, 0.8829], ["O", 0.7249, 0.1186, 0.8567], ["Sc", 0.0839, 0.5097, 0.7875], ["Sc", 0.4358, 0.2013, 0.8286], ["O", 0.311, 0.142, 0.6365], ["O", 0.4781, 0.68, 0.6935], ["O", 0.423, 0.9317, 0.741], ["O", 0.8124, 0.6195, 0.7425], ["Sc", 0.7778, 0.2967, 0.8301], ["O", 0.5917, 0.3939, 0.9127], ["Ta", 0.1497, 0.2724, 0.815], ["Ta", 0.1529, 0.1573, 0.6662], ["O", 0.6584, 0.9926, 0.6904], ["O", 0.438, 0.5534, 0.9154], ["O", 0.5942, 0.8228, 0.8704], ["Ta", 0.3266, 0.638, 0.9234], ["O", 0.9996, 0.4843, 0.9641], ["O", 0.2723, 0.1075, 0.8574], ["Ta", 0.4845, 0.3327, 0.7143], ["O", 0.2736, 0.2589, 0.9087], ["O", 0.3719, 0.819, 0.909], ["Ta", 0.3617, 0.7395, 0.8297], ["O", 0.0576, 0.5698, 0.7457], ["O", 0.1173, 0.8668, 0.7468], ["Ta", 0.7029, 0.4233, 0.7747], ["O", 0.797, 0.8316, 0.6903], ["Sc", 0.4387, 0.5108, 0.7846], ["O", 0.614, 0.255, 0.7982], ["Ta", 0.8332, 0.9791, 0.9367], ["O", 0.6798, 0.8544, 0.9648], ["O", 0.4751, 0.6896, 0.8078], ["O", 0.9009, 0.4455, 0.8608], ["Sc", 0.6547, 0.6736, 0.7164], ["O", 0.3438, 0.1748, 0.7414], ["O", 0.1886, 0.8334, 0.6371], ["O", 0.3083, 0.6479, 0.6366], ["O", 0.1483, 0.9611, 0.9113], ["O", 0.8246, 0.1377, 0.6383], ["Sc", 0.0743, 0.4183, 0.8666], ["O", 0.4969, 0.4889, 0.9664], ["O", 0.2173, 0.7056, 0.8036], ["Ta", 0.759, 0.4693, 0.8841], ["O", 0.6344, 0.3271, 0.7377], ["O", 0.4936, 0.5107, 0.6367], ["O", 0.1441, 0.4938, 0.9098], ["O", 0.9969, 0.0129, 0.6373], ["Ta", 0.4306, 0.374, 0.9321], ["Sc", 0.7884, 0.5135, 0.6614], ["Ta", 0.5746, 0.9839, 0.8784], ["O", 0.978, 0.9843, 0.9641], ["O", 0.0013, 0.5248, 0.6374], ["O", 0.483, 0.4788, 0.7394], ["O", 0.6311, 0.5265, 0.7922], ["O", 0.6832, 0.0121, 0.9175], ["O", 0.4291, 0.9272, 0.8478], ["Sc", 0.7694, 0.7967, 0.8708], ["O", 0.3222, 0.8349, 0.6853], ["Sc", 0.3564, 0.5088, 0.665], ["Sc", 0.9733, 0.7713, 0.9345], ["O", 0.9965, 0.6473, 0.6886], ["O", 0.3568, 0.185, 0.9601], ["Ta", 0.3548, 0.0161, 0.6646], ["O", 0.1706, 0.3411, 0.9633], ["O", 0.9074, 0.6116, 0.9067], ["O", 0.6826, 0.8458, 0.6366], ["O", 0.6049, 0.8084, 0.7402], ["Sc", 0.3211, 0.9797, 0.9336], ["Ta", 0.5081, 0.8524, 0.7128], ["O", 0.4853, 0.0125, 0.6364], ["O", 0.9624, 0.9595, 0.8644], ["Ta", 0.3103, 0.0042, 0.758], ["O", 0.8205, 0.8272, 0.9144], ["O", 0.8374, 0.6669, 0.9651], ["O", 0.8164, 0.3124, 0.9143], ["O", 0.1848, 0.3227, 0.638], ["O", 0.6801, 0.3466, 0.6369], ["O", 0.7271, 0.5989, 0.8635], ["O", 0.1825, 0.0108, 0.6823], ["O", 0.262, 0.5921, 0.8561], ["O", 0.1838, 0.5253, 0.685], ["Ta", 0.8049, 0.9803, 0.666], ["Ta", 0.6648, 0.1791, 0.9368], ["O", 0.2164, 0.4269, 0.7836], ["O", 0.6317, 0.4922, 0.6917], ["O", 0.3576, 0.3298, 0.8129], ["O", 0.4739, 0.1667, 0.6892], ["O", 0.3316, 0.6636, 0.9636], ["Sc", 0.0108, 0.3379, 0.9393], ["O", 0.6648, 0.3107, 0.9651], ["O", 0.1277, 0.2604, 0.8588], ["O", 0.8243, 0.1607, 0.9635]]}, "definitions": "The barrier for holes is the channel's valence edge less the insulator's, and that for electrons is the insulator's conduction edge less the channel's. By our own rule, the glass's valence edge passes over one filled level for every 20 anions, which in oxides usually puts it 0.2 to 0.7 eV under the highest, and with nitrogen can put it further. Its conduction edge passes over up to as many empty levels that are spread over fewer than ten atoms.", "run_times": ["r²SCAN and HSE06 on the channel's crystal (8 atoms): 8 s on 16 vCPUs (Intel Xeon).", "melt, quench and vibrations of the glass with PET-MAD, 6 runs (99 atoms): 2,067 to 2,148 s each on 4 vCPUs (AMD EPYC).", "r²SCAN relaxation of the glass in the DFT code, 6 runs (99 atoms): 135 to 538 s each on 16 vCPUs (AMD EPYC, Intel Xeon).", "levels of the glass in the DFT code, once with HSE06 and twice with dielectric-dependent PBE0, 6 runs (99 atoms): 218 to 419 s each on 16 vCPUs (AMD EPYC).", "melt and quench of the insulator on the channel with PET-MAD, 10 runs (273 atoms): 641 to 1,778 s each on 16 vCPUs (AMD EPYC, Intel Xeon).", "r²SCAN relaxation of the stack in the DFT code, 10 runs (369 atoms): 207 to 399 s each on 16 vCPUs (AMD EPYC, Intel Xeon)."]}